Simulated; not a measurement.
{"material": "amorphous SiO₂/largely crystalline HfO₂ with an oxide layer of 50% Be and 50% In", "family": "dipole layers between amorphous silica and largely crystalline hafnia", "design": {"dopant": "Be", "codopant": "In", "share": 50}, "added_cations_1e14_per_cm2": {"Be": 3.63, "In": 3.63}, "method": "Learned potentials made this structure. NEP89 quenched the two films, and PET-MAD relaxed them, and then, with every mass set to 25 u, melted the middle of the stack at 5000 K, held it at 3200 K for 4.5 ps, cooled it to 1400 K in 9 ps and then to 100 K, and relaxed it. r²SCAN at 500 eV (PAW, Γ point, dipole correction) then relaxed it for up to 12 steps, towards 0.12 eV/Å. Atoms tagged 0 stayed where the potentials put them, and those tagged 2 moved as one body. The undoped stacks' and crystalline oxides' values were calculated beforehand in the DFT code, with the same PAW files. A threshold shift is the vacuum step of a blank, which is the same stack with a layer of HfO₂, less this stack's.", "check_against_measurements": "This method missed its check: for six elements, differences between mean shifts were 0.32 V off, where 0.25 was allowed and predicting no change gives 0.44. That supports a large change's direction, and not its size. The other quantities are unchecked. No measured shift was compared for Be. No measured shift was compared for In.", "limits": "There is no silicon channel, gate metal or fixed charge, and the layer was put at the interface by hand. The potentials have no explicit long-range electrostatics. PET-MAD's energies favour large dipoles more than r²SCAN's do, so it probably exaggerates differences between layers. The slab's free faces can set its gap. The melt's height is fixed by an assumed volume for each oxide, which the added thickness mostly repeats.", "note": "This is one small glass. Its step scatters from glass to glass by 0.6 to 1.2 V, depending on the layer, so only the mean of many is a prediction. A state's shares are as the DFT code divides it among the atoms, and another division would give other shares.", "zero_of_the_shifts": "The blank only adds HfO₂ to HfO₂, which should shift nothing, yet its vacuum step lies 0.26 ± 0.05 V from that of the stack with no layer, for an unknown cause. So the zero of these shifts is unsure by about that much, and those from the blank were mostly more negative than the measured ones. This layer's mean shift is negative from the blank and positive from the stack with no layer, so the calculation doesn't show which way it moves a threshold.", "threshold_shift_of_all_cells_V": {"mean": -0.078, "standard_error": 0.077, "cells": 125, "mean_from_the_stack_with_no_layer": 0.182}, "r2SCAN": {"vacuum_step_hafnia_less_silica_eV": -1.454, "slab_gap_eV": 4.172, "highest_filled_state_shares": {"O": 0.95, "Si": 0.03, "Hf": 0.0, "Be": 0.0, "In": 0.01}, "lowest_empty_state_shares": {"O": 0.57, "Si": 0.03, "Hf": 0.15, "Be": 0.02, "In": 0.23}, "threshold_shift_V": -0.039, "largest_force_left_eV_per_angstrom": 0.33, "dopants": {"Be": {"effective_coordination_number": 2.93, "oxygen_bond_angstrom": 1.551, "share_of_its_oxygens_on_Si": 0.45, "share_of_its_oxygens_on_Hf": 0.55}, "In": {"effective_coordination_number": 5.1, "oxygen_bond_angstrom": 2.149, "share_of_its_oxygens_on_Si": 0.39, "share_of_its_oxygens_on_Hf": 0.7}}, "Si_O_Si_bridges": 41, "oxygens_on_one_Si": 14, "O_O_bonds": 0}, "HSE06_on_that_structure": {"vacuum_step_hafnia_less_silica_eV": -1.571, "slab_gap_eV": 5.227}, "structure_from_the_learned_potentials": {"cell_angstrom": [10.5, 10.5, 28.0], "elements": "O Si Si O O Si Si O O Si O O Si O O O O O Si O O O O O O O O O Si O O Si O O O Si Si O O O Si O O O Si O O Si O O Si Si Si O Si O O O O Si O O Si Si Si O Si Si O O O O Hf Hf O Hf Hf O O O Hf Hf O O O O O O O O O O Hf O O O Hf Hf Hf O O O O O O Hf O Hf O O O O O O O O O Hf Hf Hf O O O Hf O O O Hf O O Hf Hf Hf O O Hf O O Hf O O Hf O Hf Be In O O O Be Be O O In O O O Be In In O O", "tags": "100010111110100100110000101010101110111100001000010111000110101000100110121112112212122212122221121221112221121211222221211111121211212222111122111111111111111111", "positions_angstrom": [[10.314, 10.445, 9.92], [2.773, 7.508, 5.944], [5.548, 6.995, 6.748], [3.584, 1.217, 7.689], [2.577, 1.528, 10.058], [3.217, 6.475, 8.454], [10.146, 6.46, 9.996], [6.734, 5.955, 12.263], [4.586, 10.328, 9.748], [6.033, 10.109, 10.486], [8.652, 1.982, 9.508], [2.497, 7.604, 7.543], [1.873, 1.66, 11.504], [8.548, 8.969, 5.786], [0.393, 4.509, 6.523], [10.138, 6.352, 15.714], [6.854, 7.806, 7.26], [10.115, 5.268, 8.886], [3.965, 1.229, 9.26], [3.049, 6.869, 9.962], [9.142, 8.653, 8.356], [6.147, 5.694, 5.986], [2.276, 0.732, 5.557], [8.913, 0.657, 7.323], [2.143, 3.266, 11.975], [10.33, 0.14, 5.179], [0.225, 1.985, 11.313], [8.212, 4.478, 7.23], [9.456, 1.121, 10.676], [4.796, 1.503, 5.406], [8.711, 4.145, 11.591], [2.027, 4.667, 6.476], [0.768, 6.088, 11.106], [8.63, 0.601, 11.966], [5.107, 2.319, 9.659], [0.05, 9.358, 8.777], [5.387, 3.912, 9.501], [6.082, 0.587, 11.826], [7.043, 9.789, 13.913], [10.335, 6.036, 13.258], [6.69, 4.342, 6.687], [7.545, 0.778, 5.063], [4.416, 7.71, 5.792], [2.776, 3.269, 6.067], [7.273, 0.623, 12.944], [5.593, 3.934, 7.829], [2.401, 5.958, 5.508], [9.656, 5.201, 7.338], [9.346, 6.672, 6.727], [7.346, 1.908, 13.912], [8.824, 0.057, 5.791], [3.394, 4.388, 11.958], [9.175, 6.269, 14.454], [0.53, 7.903, 9.543], [1.202, 10.078, 5.884], [2.55, 5.073, 7.964], [4.798, 6.534, 8.108], [8.627, 6.567, 10.519], [4.137, 4.446, 10.512], [6.364, 1.635, 5.82], [6.738, 4.584, 10.027], [6.475, 1.238, 7.402], [7.688, 5.311, 11.164], [3.366, 1.736, 6.174], [7.773, 1.135, 8.385], [0.888, 9.844, 7.474], [1.271, 6.861, 12.797], [8.456, 7.984, 7.052], [6.737, 3.186, 5.575], [2.509, 5.66, 12.787], [7.208, 10.498, 9.418], [1.851, 8.677, 5.291], [4.608, 3.132, 18.745], [4.655, 2.235, 22.511], [2.874, 10.164, 15.319], [8.138, 3.333, 18.724], [1.047, 8.734, 18.79], [2.904, 1.087, 22.936], [9.873, 4.628, 19.294], [8.084, 9.889, 17.102], [2.902, 10.153, 21.408], [6.407, 10.151, 21.406], [8.283, 4.688, 17.221], [4.654, 3.488, 20.93], [6.46, 2.132, 19.079], [6.406, 8.778, 22.876], [9.905, 8.777, 22.888], [8.165, 8.74, 20.925], [5.539, 9.444, 16.957], [2.902, 6.339, 22.937], [2.993, 9.588, 19.072], [4.654, 0.764, 21.121], [9.902, 4.897, 21.412], [8.154, 6.016, 21.117], [6.405, 1.086, 22.934], [8.142, 7.34, 17.112], [8.161, 8.6, 18.785], [4.654, 7.486, 22.508], [2.902, 5.658, 17.303], [1.146, 8.74, 20.925], [8.157, 3.49, 20.928], [9.798, 9.998, 19.314], [6.495, 10.011, 19.294], [6.449, 4.601, 19.244], [1.153, 0.767, 21.119], [2.901, 4.899, 21.415], [4.653, 6.013, 21.122], [1.11, 3.353, 18.852], [4.722, 1.541, 17.301], [6.406, 3.528, 22.883], [2.655, 2.124, 18.55], [8.156, 0.767, 21.116], [9.852, 7.489, 19.013], [6.499, 7.447, 19.063], [1.153, 3.488, 20.932], [2.9, 8.779, 22.876], [6.404, 6.338, 22.935], [8.156, 2.234, 22.51], [6.404, 4.9, 21.412], [8.344, 3.142, 15.109], [4.655, 8.738, 20.925], [5.913, 7.038, 15.734], [1.459, 7.109, 17.729], [2.726, 9.264, 13.641], [0.902, 10.352, 17.557], [1.79, 8.164, 11.89], [1.087, 4.555, 17.262], [8.156, 7.486, 22.508], [1.545, 7.752, 14.172], [9.9, 3.526, 22.886], [7.214, 8.593, 15.747], [9.957, 6.002, 17.603], [1.151, 7.487, 22.509], [2.894, 4.617, 19.246], [9.901, 6.334, 22.937], [9.904, 10.148, 21.41], [9.904, 1.083, 22.937], [1.152, 6.014, 21.121], [4.883, 8.636, 18.76], [3.482, 6.019, 15.349], [4.296, 4.214, 13.267], [6.529, 0.747, 17.599], [2.904, 3.528, 22.887], [1.153, 2.233, 22.514], [10.272, 0.605, 18.312], [6.404, 7.863, 12.79], [9.998, 2.1, 18.561], [8.193, 4.991, 14.465], [6.212, 8.61, 10.947], [1.831, 7.497, 10.51], [3.494, 5.252, 14.047], [4.149, 7.017, 17.988], [4.468, 8.105, 13.788], [6.317, 5.903, 17.546], [8.28, 7.613, 14.231], [7.806, 2.184, 16.879], [10.109, 2.968, 14.372], [4.548, 7.145, 15.045], [2.893, 0.494, 17.159], [10.427, 3.898, 12.579], [2.234, 0.488, 12.51], [4.656, 4.434, 17.266]]}, "structure_after_r2SCAN": {"cell_angstrom": [10.5, 10.5, 28.0], "elements": "O Si Si O O Si Si O O Si O O Si O O O O O Si O O O O O O O O O Si O O Si O O O Si Si O O O Si O O O Si O O Si O O Si Si Si O Si O O O O Si O O Si Si Si O Si Si O O O O Hf Hf O Hf Hf O O O Hf Hf O O O O O O O O O O Hf O O O Hf Hf Hf O O O O O O Hf O Hf O O O O O O O O O Hf Hf Hf O O O Hf O O O Hf O O Hf Hf Hf O O Hf O O Hf O O Hf O Hf Be In O O O Be Be O O In O O O Be In In O O", "tags": "100010111110100100110000101010101110111100001000010111000110101000100110121112112212122212122221121221112221121211222221211111121211212222111122111111111111111111", "positions_angstrom": [[10.371, 10.514, 9.864], [2.773, 7.508, 5.944], [5.548, 6.995, 6.748], [3.584, 1.217, 7.689], [2.662, 1.678, 9.99], [3.217, 6.475, 8.454], [10.194, 6.456, 9.978], [6.78, 6.024, 12.256], [4.634, 10.402, 9.805], [6.095, 10.204, 10.521], [8.692, 2.051, 9.428], [2.497, 7.604, 7.543], [1.99, 1.856, 11.431], [8.548, 8.969, 5.786], [0.393, 4.509, 6.523], [10.573, 6.939, 15.604], [6.854, 7.806, 7.26], [10.115, 5.268, 8.886], [4.039, 1.292, 9.239], [3.058, 6.88, 9.956], [9.142, 8.653, 8.356], [6.147, 5.694, 5.986], [2.276, 0.732, 5.557], [8.913, 0.657, 7.323], [2.319, 3.444, 11.914], [10.33, 0.14, 5.179], [0.37, 2.162, 11.157], [8.212, 4.478, 7.23], [9.598, 1.274, 10.572], [4.796, 1.503, 5.406], [8.786, 4.24, 11.715], [2.027, 4.667, 6.476], [0.845, 5.89, 10.944], [8.785, 0.787, 11.871], [5.197, 2.358, 9.664], [0.05, 9.358, 8.777], [5.485, 3.949, 9.493], [6.199, 0.75, 11.808], [7.357, 10.147, 13.882], [10.802, 6.426, 13.252], [6.69, 4.342, 6.687], [7.545, 0.778, 5.063], [4.416, 7.71, 5.792], [2.776, 3.269, 6.067], [7.461, 0.906, 12.84], [5.593, 3.934, 7.829], [2.401, 5.958, 5.508], [9.656, 5.201, 7.338], [9.346, 6.672, 6.727], [7.554, 2.25, 13.724], [8.824, 0.057, 5.791], [3.596, 4.513, 11.932], [9.599, 6.69, 14.374], [0.531, 7.923, 9.611], [1.202, 10.078, 5.884], [2.55, 5.073, 7.964], [4.798, 6.534, 8.108], [8.695, 6.609, 10.556], [4.273, 4.562, 10.463], [6.364, 1.635, 5.82], [6.855, 4.593, 10.017], [6.475, 1.238, 7.402], [7.748, 5.349, 11.184], [3.366, 1.736, 6.174], [7.773, 1.135, 8.385], [0.888, 9.844, 7.474], [1.779, 7.168, 13.106], [8.456, 7.984, 7.052], [6.737, 3.186, 5.575], [2.843, 5.855, 12.813], [7.251, 10.525, 9.428], [1.851, 8.677, 5.291], [5.26, 3.585, 18.583], [5.286, 2.696, 22.328], [3.5, 10.622, 15.145], [8.78, 3.8, 18.543], [1.658, 9.206, 18.602], [3.535, 1.548, 22.752], [10.531, 5.072, 19.138], [8.67, 10.349, 16.902], [3.533, 10.614, 21.225], [7.038, 10.612, 21.223], [8.896, 5.223, 17.165], [5.286, 3.949, 20.746], [7.12, 2.587, 18.887], [7.038, 9.239, 22.693], [10.536, 9.238, 22.704], [8.797, 9.201, 20.742], [6.115, 9.899, 16.801], [3.533, 6.8, 22.754], [3.609, 10.059, 18.9], [5.286, 1.225, 20.937], [10.533, 5.358, 21.229], [8.785, 6.477, 20.934], [7.037, 1.547, 22.751], [8.608, 7.81, 16.972], [8.75, 9.068, 18.604], [5.285, 7.947, 22.325], [3.521, 6.095, 17.186], [1.777, 9.201, 20.742], [8.788, 3.951, 20.744], [10.423, 10.467, 19.119], [7.105, 10.482, 19.106], [7.044, 5.046, 19.083], [1.785, 1.228, 20.936], [3.532, 5.36, 21.232], [5.284, 6.474, 20.938], [1.73, 3.794, 18.674], [5.35, 2.009, 17.13], [7.037, 3.989, 22.699], [3.283, 2.585, 18.368], [8.788, 1.228, 20.933], [10.457, 7.965, 18.805], [7.089, 7.912, 18.959], [1.784, 3.95, 20.749], [3.531, 9.24, 22.693], [7.035, 6.799, 22.752], [8.788, 2.695, 22.327], [7.035, 5.361, 21.228], [8.72, 3.468, 14.762], [5.286, 9.199, 20.742], [6.418, 7.443, 15.523], [2.095, 7.56, 17.589], [3.21, 9.638, 13.57], [1.531, 10.816, 17.353], [1.962, 8.227, 11.915], [1.693, 5.014, 17.083], [8.787, 7.947, 22.324], [2.167, 8.118, 14.348], [10.531, 3.987, 22.703], [7.679, 9.052, 15.599], [10.592, 6.446, 17.463], [1.782, 7.948, 22.326], [3.511, 5.071, 19.069], [10.532, 6.795, 22.754], [10.536, 10.609, 21.227], [10.535, 1.544, 22.754], [1.783, 6.475, 20.938], [5.492, 9.09, 18.606], [4.04, 6.282, 15.198], [4.54, 4.253, 13.192], [7.155, 1.22, 17.406], [3.535, 3.99, 22.704], [1.784, 2.694, 22.331], [10.884, 1.056, 18.092], [6.811, 7.974, 12.773], [10.62, 2.551, 18.36], [8.632, 5.415, 14.426], [6.293, 8.718, 11.002], [1.843, 7.432, 10.59], [3.956, 5.405, 13.98], [4.774, 7.486, 17.784], [4.864, 8.415, 13.662], [6.929, 6.372, 17.392], [8.686, 7.987, 14.008], [8.403, 2.681, 16.641], [10.462, 3.295, 14.037], [5.022, 7.465, 14.896], [3.527, 0.96, 16.988], [10.737, 4.323, 12.251], [2.409, 0.708, 12.444], [5.295, 4.882, 17.117]]}, "run_times": ["melt and quench of 2 cells with the learned potential PET-MAD, 64 runs (162 atoms): 2,107 to 5,176 s each on 4 vCPUs (AMD EPYC, Intel Xeon).", "r²SCAN relaxation, 128 runs (162 atoms): 114 to 849 s each on 16 vCPUs (AMD EPYC, Intel Xeon).", "HSE06 single point, 4 runs (162 atoms): 663 to 802 s each on 16 vCPUs (Intel Xeon)."]}